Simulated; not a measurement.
{"formula": "MnPdTiSe4", "space_group": "Cm", "property": "electric field gradients and quadrupole couplings", "method": {"name": "r²SCAN", "program": "dft", "known_error": "In our tests on 74 crystals, none a known magnet or with a U, 83 quadrupole couplings lay typically 10% from the measured ones, but small ones can be far off, and in four salts with nearly degenerate d orbitals Fe's Mössbauer splittings were mostly 1.6 to 3 times too large."}, "notes": ["The gradients are for atoms at rest. Vzz is the tensor's principal value of largest size. A coupling is the size of eQVzz/h, for the isotope's tabulated quadrupole moment Q (Stone, IAEA, INDC(NDS)-0833, 2021). A site's number counts its element's sites in the structure's order.", "The gradients are those of the magnetic state, whose order, uneven filling of the orbitals or slight distortion can give a site a gradient or an asymmetry that the structure's symmetry forbids. Where it makes a site's atoms differ, the largest is given. An NQR line leaves out the hyperfine field of that order, which would split it.", "The remaining notes are on the crystal's structure and ground state.", "Without a U, r²SCAN can turn an insulating sulfide or selenide with moments into a metal, as r²SCAN did GaV₄S₈ in our tests, though most such metals had no gap in HSE06 either.", "r²SCAN can give a metal moments that are too large, or that the real one lacks, and can choose the wrong order."], "caution": "Some of these results are doubtful; see the notes after them.", "values": {"sites": {"Mn": {"Vzz_1e21_V_per_m2": -0.89, "asymmetry": 0.06, "Vzz_axis": "at 47° to its shortest bond (to Se)", "isotope": "55Mn", "quadrupole_coupling_size_MHz": 7.06, "highest_NQR_line_MHz": 2.12}, "Pd": {"Vzz_1e21_V_per_m2": null}, "Ti": {"Vzz_1e21_V_per_m2": -2.71, "asymmetry": 0.15, "isotope": "49Ti", "quadrupole_coupling_size_MHz": 16.2, "highest_NQR_line_MHz": 3.46}, "Se1": {"Vzz_1e21_V_per_m2": 14.0, "asymmetry": 0.37}, "Se2": {"Vzz_1e21_V_per_m2": -7.33, "asymmetry": 0.8}, "Se3": {"Vzz_1e21_V_per_m2": -7.81, "asymmetry": 0.24}, "Se4": {"Vzz_1e21_V_per_m2": -16.8, "asymmetry": 0.3}}}, "structure": {"cell": {"a": 13.586, "b": 3.652, "c": 6.368, "beta": 116.58}, "sites": [["Mn", "2a", 0, 0, 0], ["Pd", "2a", 0.249, 0, 0.2982], ["Ti", "2a", 0.7408, 0, 0.6876], ["Se", "2a", 0.1069, 0, 0.4636], ["Se", "2a", 0.3529, 0, 0.0149], ["Se", "2a", 0.628, 0, 0.9711], ["Se", "2a", 0.882, 0, 0.5544]], "relaxed_in": "r²SCAN", "starting_structure": "a calculated one from the Open Quantum Materials Database"}, "ground_state": {"method": "r²SCAN", "program": "dft", "energy_above_hull_meV_per_atom": 88, "magnetic_order": "ferrimagnetic"}, "notes_on_the_results": {"notes": ["In 10²¹ V/m², Vzz comes out as +0.41 (asymmetry 0.00) at Pd. That isn't given as a value, since it's what is left of large parts that cancel, on which our codes have disagreed.", "By Löwdin's projections, Mn's d orbitals hold 5.43 electrons, and dxy + dx²−y² − (dxz + dyz)/2 − dz² is −0.02, with z along the axis of Vzz. These counts move charge from anions to cations, so they compare only between sites with like neighbours, and to about 0.03 electron. A positive imbalance makes Vzz more positive, but uneven p orbitals, which aren't counted, often outweigh it.", "At Ti, Se1, Se2, Se3 and Se4, a coarser mesh of k-points may change the gradient by up to a quarter, or by 0.04 × 10²¹ V/m² where it is small.", "Where the asymmetry is near 1, Vzz's sign and axis say little."]}, "run_times": {"this_property": ["r²SCAN single point with electric field gradients, 2 runs (7 atoms, spin-polarised): 2.6 min (1,500 k-points) and 4.2 min (3,000 k-points) on 16 vCPUs (AMD EPYC).", "r²SCAN single point (7 atoms, 768 k-points, spin-polarised): 77 s on 16 vCPUs (AMD EPYC).", "Together these used 2.2 vCPU-hours."]}}